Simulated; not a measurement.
{"formula": "InGeS3", "space_group": "P-31m", "property": "self-trapping of a carrier as a small polaron", "of": {"carrier": "electron"}, "method": {"name": "r²SCAN+rVV10 supercell at one k-point, searched from several distortions in PBEsol, with the carrier's self-interaction avoided by taking its energy from an orbital of the distorted, neutral cell and its forces from a run with a twentieth of it, and corrected for the cell's size", "program": "VASP 6.6.1, with our DFT code for the permittivities, and pydefect 0.10.1 for the correction", "known_error": "In 34 cases in oxides and halides, of which only three were free holes, it agreed with measurement on whether a carrier traps itself."}, "notes": ["A starting distortion around a single atom was calculated for In, and for no other element.", "The remaining notes are on the crystal's structure and ground state.", "The gap in r²SCAN+rVV10 is typically 20 to 30% too narrow, by our tests."], "caution": "The crystal's structure or ground state is in some doubt; see the notes after the results.", "structure": {"cell": {"a": 6.298, "c": 6.549}, "sites": [["In", "2c", "1/3", "2/3", 0], ["Ge", "2e", 0, 0, 0.1782], ["S", "6k", 0.3433, 0, 0.2581]], "relaxed_in": "r²SCAN+rVV10", "starting_structure": "a calculated one from the Alexandria database"}, "values": {"trapping_energy_eV": 0.0}, "ground_state": {"method": "r²SCAN+rVV10", "program": "our DFT code", "energy_above_hull_meV_per_atom": 6, "magnetic_order": "none"}, "notes_on_the_results": {"notes": ["The supercell has 60 atoms, and its images lie 10.9 Å apart. In that cell, at one mean-value k-point, away from Γ, VASP relaxed four starting distortions with PBEsol, in which none bound the electron, and then the likeliest that hadn't stayed localised with r²SCAN+rVV10. In r²SCAN+rVV10, at that k-point, the undistorted cell's lowest empty orbital is 57% on S, 29% on In and 14% on Ge, counting only what lies within spheres about the atoms, which would miss much of it if it is s-like. The electron's level is the energy of the lowest empty orbital of the distorted, neutral cell.", "A localised electron is only metastable, and costs 0.38 eV more than a free one at the conduction-band bottom. So the trapping energy is given as 0. Its level lies 0.57 eV below that edge, and the distortion costs 0.95 eV.", "28% of its orbital is on one Ge, with 47% in all on three S nearby. The Ge's 3 bonds to S, of 2.23 Å, lengthen by 0.11 Å, and its bond to Ge, of 2.34 Å, lengthens by 0.08 Å. The Ge moves 0.39 Å relative to those neighbours.", "These energies already include pydefect's correction for the cell's small size, mostly for the ions' polarisation beyond it. It lowers the electron's energy by 0.10 eV and deepens its level by 0.23 eV, but those parts depend on the supercell, and only the totals belong to the crystal. The correction uses a high-frequency permittivity of 4.8 to 7.5 by axis, and a static permittivity of 5.4 to 15.0 by axis.", "The remaining notes are on the crystal's structure and ground state.", "The crystal lies 6 meV per atom above another structure of this formula, one from our own calculations in space group R-3."]}, "run_times": {"this_property": ["Our DFT code, r²SCAN single point, 2 runs (10 atoms): 7 s (4×4×4 k-mesh) and 10 s (192 k-points) on 4 vCPUs (AMD EPYC).", "Our DFT code, r²SCAN single point with band energies, 2 runs (10 atoms, 4×4×4 k-mesh): 9 s (bands at 15 k-points) and 14 s (bands at 63 k-points) on 4 vCPUs (AMD EPYC).", "Our DFT code, r²SCAN DFPT Γ-point phonons, permittivity and Born charges with their ground state (10 atoms, 81 k-points, further k-points of its own for the field's response): 93 s on 4 vCPUs (Intel Xeon 6975P-C).", "pydefect, finite-size charge corrections, 3 runs: 4 s each on 4 vCPUs (Intel Xeon), summing to 12 s."]}}